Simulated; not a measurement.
{"formula": "CaTm2S4", "space_group": "Pnma", "property": "refractive index and optical absorption", "method": {"name": "r²SCAN by independent particles, moved to HSE06's gap, without excitons, local fields, phonons or spin–orbit coupling", "program": "our DFT code"}, "notes": ["The 4f electrons of Tm are held in the core, so every transition from or to them is missing, and the real crystal can absorb light below these onsets.", "The onsets share the error of HSE06's gap. In our tests on six semiconductors with 4f electrons in the core, HSE06's gap was narrower than the measured one, mostly an edge of absorption, by 0.35 eV on average and by up to 0.6.", "The remaining notes are on the crystal's structure and ground state.", "Tm is calculated as trivalent, with its 4f electrons held in the core, so their moment and levels are left out. Its PAW file is pslibrary's, regenerated with an added f projector that was set by agreement with VASP.", "Tm's empty 4f level may really lie below the conduction band, and narrow the gap.", "The gap in r²SCAN is typically 20 to 30% too narrow, by our tests."], "structure": {"cell": {"a": 12.822, "b": 3.846, "c": 12.989}, "sites": [["Ca", "4c", 0.1308, 0.25, 0.0833], ["Tm", "4c", 0.3528, 0.25, 0.2977], ["Tm", "4c", 0.393, 0.25, 0.9172], ["S", "4c", 0.0308, 0.25, 0.8815], ["S", "4c", 0.242, 0.25, 0.4737], ["S", "4c", 0.2827, 0.25, 0.7384], ["S", "4c", 0.4662, 0.25, 0.118]], "relaxed_in": "r²SCAN", "starting_structure": "a calculated one from the Materials Project"}, "values": {"refractive_index_at_long_wavelengths": 2.35, "electronic_permittivity": 5.54, "refractive_index_at_589_nm": 2.48, "refractive_index_at_589_nm_by_polarisation": {"along a": 2.49, "along b": 2.52, "along c": 2.42}, "birefringence_at_long_wavelengths": 0.077, "birefringence_at_589_nm": 0.097, "abbe_number": null, "onset_of_direct_absorption_at_1_per_μm_eV": 3.27, "onset_above_band_gap_eV": 0.83, "onset_of_direct_absorption_at_10_per_μm_eV": 3.96, "direct_absorption_at_589_nm_per_μm": 0, "efficiency_of_an_ideal_solar_cell_0.5_μm_thick_by_direct_absorption_percent": 2.9}, "ground_state": {"method": "r²SCAN", "program": "our DFT code", "energy_above_hull_meV_per_atom": 0, "magnetic_order_without_4f_moments": "none"}, "notes_on_the_results": {"notes": ["Every transition is moved up by 0.52 eV, which makes the least direct gap 2.44 eV, as in HSE06. That is also its band gap.", "The transition across r²SCAN's least direct gap, at Γ, is forbidden or nearly so: its Kane energy 2|p|²/m is under 0.01 eV. The first transition at that point whose mean Kane energy is 1 eV or more lies 1.20 eV higher.", "Direct absorption that is under 1 per μm, but can still matter in a thick piece, begins at the least direct gap of 2.44 eV.", "Some polarisation reaches 1 per μm at 3.12 eV, and at 3.39 eV all of them do, a spread of 0.27 eV. By axis, it is first reached at 3.12 eV along a, 3.26 eV along b and 3.39 eV along c.", "Up to 9 eV, the mean ε₂, smoothed, has peaks of 8.1 at 4.9 eV and 7.5 at 7.1 eV.", "The mean index rises by 0.1023 from 656 to 486 nm, for an Abbe number of 14.4, which doesn't count, since the crystal absorbs at or near those wavelengths.", "Sunlight (AM1.5G) offers 7.0 mA/cm² above the band gap of 2.44 eV, of which a film 500 nm thick on a mirror, with no reflection at its front, absorbs 1.5. With only the radiative loss of a perfect absorber with that gap, a film's efficiency would be 2.9%."], "on_the_method": {"known_error": "We have no test with 4f electrons held in the core, and in our tests on 54 other crystals with direct gaps over 1.2 eV, it missed the refractive index measured below the gap by 3% on average."}}, "run_times": {"this_property": ["Our DFT code, HSE06 single point with band energies (28 atoms, 24 k-points, bands at 2 k-points): 6.0 min on 32 vCPUs (Intel Xeon).", "Our DFT code, r²SCAN single point with independent-particle optics (28 atoms, 32 k-points, 179 empty bands): 7.4 min on 16 vCPUs (AMD EPYC).", "Our DFT code, r²SCAN single point with independent-particle optics (28 atoms, 32 k-points, 1 k-point for the optics, 107 empty bands): 57 s on 4 vCPUs (AMD EPYC).", "Together these used 5.2 vCPU-hours."]}}